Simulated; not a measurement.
{"formula": "CsRb2HgF6", "space_group": "P2_1/c", "property": "magnetic ground state among collinear orders", "method": {"name": "r²SCAN", "program": "dft", "known_error": "On insulators without a U in our tests, it told rightly whether a magnet has a net moment or is an antiferromagnet in 124 of 135, missed measured ordered moments by 0.4 μB on average, and gave an order to 9 of 22 that really have none. Its competing phases and elements may have used any of our builds. Put on one zero, their energies agreed within 0.13 meV per atom in nine of ten, but about one magnetic run in fifty ended in another state."}, "notes": ["The moments are spins alone, and a site's is that within a sphere whose radius is about 0.4 of its atom's shortest bond.", "A label such as F1 counts that element's sites, in the structure's order.", "The values with spin–orbit coupling rest on a further run, with no atom moved and the spins started along c. All the others leave it out."], "caution": "Some of these results are doubtful; see the notes after them.", "values": {"magnetic_order": "antiferromagnetic", "kind_of_order_is_decided_in_this_method": false, "net_moment_μB_per_formula_unit": 0.0, "site_moments_μB": {"Hg": [0.34, -0.34], "F1": [0.16, -0.16], "F3": [0.17, -0.17]}, "with_spin_orbit": {"sizes_of_spin_moments_μB": {"Hg": 0.33, "F": {"from": 0.01, "to": 0.16}}}, "without_it_on_the_same_k_points": {"sizes_of_spin_moments_μB": {"Hg": 0.34, "F": {"from": 0.01, "to": 0.17}}}, "list_of_orders": [{"order": "the ground state's order (spins opposed in half of the Hg–Hg pairs at 6.60 Å, none at 6.64 Å and all at 7.09 Å)", "energy_meV_per_magnetic_atom": -0.9}, {"order": "spins opposed in none of the Hg–Hg pairs at 6.60 Å, all at 6.64 Å and none at 7.09 Å", "energy_meV_per_magnetic_atom": -0.9}, {"order": "spins opposed in all of the Hg–Hg pairs at 6.60 Å, all at 6.64 Å and none at 7.09 Å", "energy_meV_per_magnetic_atom": -0.8}, {"order": "spins opposed in half of the Hg–Hg pairs at 6.60 Å, all at 6.64 Å and none at 7.09 Å", "energy_meV_per_magnetic_atom": -0.7}, {"order": "parallel spins", "energy_meV_per_magnetic_atom": 0}]}, "structure": {"cell": {"a": 6.641, "b": 7.094, "c": 11.142, "beta": 124.04}, "sites": [["Cs", "2a", 0, 0, 0], ["Rb", "4e", 0.2141, 0.0458, 0.7375], ["Hg", "2d", 0.5, 0, 0.5], ["F", "4e", 0.2132, 0.1647, 0.4717], ["F", "4e", 0.2169, 0.7484, 0.3946], ["F", "4e", 0.4211, 0.0888, 0.2982]], "relaxed_in": "r²SCAN", "starting_structure": "a calculated one from the Alexandria database"}, "ground_state": {"method": "r²SCAN", "program": "dft", "energy_above_hull_meV_per_atom": 20}, "notes_on_the_results": {"notes": ["By their coarse meshes of k-points, the list's energies can be several meV off.", "The lowest orders that were compared lie within 1 meV per magnetic atom of each other, so in this method the crystal would order only below about 10 K, if at all, unless other pairs of spins couple more strongly.", "The magnetic order is undecided, since the lowest states are too close to rank with confidence. One of them has a net moment of 1.0 μB per formula unit, and the values are for another. Spins are opposed in half of the Hg–Hg pairs at 6.60 Å and in none at 6.64 Å. The spins form alternating (011) layers, 5.6 Å apart. With its spins parallel, the net moment is 1.00 μB per formula unit, which counts the spin outside the spheres too.", "This is the lowest state found from nine collinear starts. The list's distances and energies, per Hg, are from rougher runs with fewer k-points, on the structure relaxed from parallel spins. With the full k-points, and relaxed only where that promised a gain, this state lies 0.9 meV per Hg below parallel spins. Relaxing this order promised next to no gain, so its structure is the one to which the parallel start relaxed. The gap depends on the order: in r²SCAN and on the same k-points, another state, with a net moment of 1.0 μB per formula unit, has a gap that is 0.13 eV narrower. The list leaves out further states, from −0.1 up.", "The ground state's band edges weren't searched for again with spin–orbit coupling, so its gap with that may be too wide.", "In r²SCAN, a gap as narrow as this crystal's is often half the real one, or less."]}}